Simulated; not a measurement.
{"material": "amorphous SiO₂/largely crystalline HfO₂ with an oxide layer of 75% Ba and 25% Po", "family": "dipole layers between amorphous silica and largely crystalline hafnia", "design": {"dopant": "Ba", "codopant": "Po", "share": 25}, "added_cations_1e14_per_cm2": {"Ba": 5.44, "Po": 1.81}, "method": "Learned potentials made this structure. NEP89 quenched the two films, and PET-MAD relaxed them, and then, with every mass set to 25 u, melted the middle of the stack at 5000 K, held it at 3200 K for 4.5 ps, cooled it to 1400 K in 9 ps and then to 100 K, and relaxed it. r²SCAN at 500 eV (PAW, Γ point, dipole correction) then relaxed it for up to 12 steps, towards 0.12 eV/Å. Atoms tagged 0 stayed where the potentials put them, and those tagged 2 moved as one body. The undoped stacks' and crystalline oxides' values were calculated beforehand in the DFT code, with the same PAW files. A threshold shift is the vacuum step of a blank, which is the same stack with a layer of HfO₂, less this stack's.", "check_against_measurements": "This method missed its check: for six elements, differences between mean shifts were 0.32 V off, where 0.25 was allowed and predicting no change gives 0.44. That supports a large change's direction, and not its size. The other quantities are unchecked. No measured shift was compared for Ba. No measured shift was compared for Po.", "limits": "There is no silicon channel, gate metal or fixed charge, and the layer was put at the interface by hand. The potentials have no explicit long-range electrostatics. PET-MAD's energies favour large dipoles more than r²SCAN's do, so it probably exaggerates differences between layers. The slab's free faces can set its gap. The melt's height is fixed by an assumed volume for each oxide, which the added thickness mostly repeats.", "note": "This is one small glass. Its step scatters from glass to glass by 0.6 to 1.2 V, depending on the layer, so only the mean of many is a prediction. A state's shares are as the DFT code divides it among the atoms, and another division would give other shares.", "zero_of_the_shifts": "The blank only adds HfO₂ to HfO₂, which should shift nothing, yet its vacuum step lies 0.26 ± 0.05 V from that of the stack with no layer, for an unknown cause. So the zero of these shifts is unsure by about that much, and those from the blank were mostly more negative than the measured ones.", "threshold_shift_of_all_cells_V": {"mean": -1.208, "standard_error": 0.083, "cells": 128, "mean_from_the_stack_with_no_layer": -0.944}, "r2SCAN": {"vacuum_step_hafnia_less_silica_eV": -0.419, "slab_gap_eV": 3.368, "highest_filled_state_shares": {"O": 0.81, "Si": 0.0, "Hf": 0.02, "Ba": 0.02, "Po": 0.14}, "lowest_empty_state_shares": {"O": 0.5, "Si": 0.02, "Hf": 0.01, "Ba": 0.1, "Po": 0.36}, "threshold_shift_V": -1.277, "largest_force_left_eV_per_angstrom": 0.082, "dopants": {"Ba": {"effective_coordination_number": 5.37, "oxygen_bond_angstrom": 2.708, "share_of_its_oxygens_on_Si": 0.55, "share_of_its_oxygens_on_Hf": 0.41}, "Po": {"effective_coordination_number": 3.62, "oxygen_bond_angstrom": 2.092, "share_of_its_oxygens_on_Si": 0.4, "share_of_its_oxygens_on_Hf": 0.3}}, "Si_O_Si_bridges": 41, "oxygens_on_one_Si": 14, "O_O_bonds": 0}, "structure_from_the_learned_potentials": {"cell_angstrom": [10.5, 10.5, 30.0], "elements": "O O O O O Si Si O O O O O O O Si O O Si O O O Si Si Si Si O O Si O O O Si O Si O O O O O O O Si O O O Si O Si O O Si Si O O Si O Si O O Si Si O O O Si O Si O O Si O Si O O O O Hf Hf O Hf Hf O O O O O O O O Hf O O Hf Hf O Hf O Hf Hf O O O Hf O Hf Hf O Hf O Hf O O O O Hf O Hf Hf O Hf O Hf O Hf O O O O O O O O O O O O O O O Hf Hf Hf O O O Ba Ba Ba O O Ba O O O O Ba O O Po O Po Ba", "tags": "000100001100000111100001011101001111100100100110101111101101001110011110211212212211111222212122211111211222112122121222111211122212112221212112111111111111111111", "positions_angstrom": [[8.595, 2.858, 5.34], [7.49, 2.323, 7.65], [4.572, 2.184, 7.935], [4.855, 6.366, 11.831], [8.938, 7.068, 8.592], [7.246, 3.088, 6.241], [4.482, 1.883, 6.345], [7.182, 4.684, 6.524], [6.162, 5.158, 14.524], [4.531, 0.13, 9.816], [0.291, 10.341, 8.005], [3.583, 8.041, 5.888], [9.866, 8.601, 6.298], [5.073, 6.066, 6.452], [10.054, 2.414, 5.942], [10.165, 4.694, 11.81], [0.758, 9.72, 12.647], [4.423, 1.801, 9.555], [5.847, 2.303, 10.323], [5.875, 2.416, 5.661], [7.478, 7.368, 6.49], [3.532, 6.531, 6.492], [8.811, 2.454, 8.572], [5.332, 7.807, 11.218], [6.568, 6.095, 7.027], [8.896, 3.653, 9.636], [3.153, 2.192, 10.392], [6.042, 2.953, 11.822], [2.935, 6.519, 8.013], [3.602, 4.98, 9.903], [10.207, 0.818, 5.604], [3.209, 9.513, 6.476], [4.736, 3.881, 12.115], [0.777, 8.896, 11.293], [1.456, 0.768, 14.764], [4.927, 0.247, 14.735], [8.936, 1.113, 9.518], [2.65, 5.409, 5.678], [6.499, 6.269, 8.648], [0.396, 7.027, 14.932], [4.184, 0.282, 6.1], [2.167, 3.931, 6.22], [1.027, 5.579, 9.788], [8.343, 9.506, 8.117], [10.048, 2.59, 7.552], [7.664, 6.795, 9.626], [8.466, 4.213, 16.199], [9.527, 10.202, 9.014], [8.153, 5.842, 10.793], [0.786, 3.398, 5.516], [3.863, 5.1, 11.49], [6.573, 2.816, 19.965], [9.966, 9.36, 10.34], [4.313, 8.04, 9.991], [0.904, 5.706, 11.408], [2.064, 4.099, 7.854], [3.517, 9.376, 9.606], [2.154, 9.376, 10.52], [1.741, 9.798, 5.88], [8.726, 4.375, 11.075], [8.673, 8.107, 7.322], [3.147, 9.31, 8.078], [2.334, 5.283, 12.112], [7.591, 0.0, 14.149], [6.326, 0.966, 14.427], [3.262, 2.797, 5.815], [2.335, 5.307, 8.925], [2.355, 8.457, 15.575], [5.992, 1.723, 12.887], [1.75, 6.892, 15.794], [6.872, 7.925, 10.516], [0.245, 10.005, 6.414], [3.935, 2.814, 24.593], [5.138, 2.837, 20.755], [2.591, 2.801, 20.636], [1.494, 2.813, 24.654], [8.866, 1.102, 20.547], [2.643, 4.562, 24.228], [9.143, 8.062, 22.639], [0.89, 9.73, 19.113], [0.055, 6.312, 23.129], [9.184, 9.817, 24.59], [4.992, 6.27, 20.959], [2.021, 4.617, 19.146], [5.338, 8.885, 12.372], [5.002, 9.793, 21.054], [1.959, 0.994, 19.017], [9.183, 2.817, 24.592], [6.742, 2.814, 24.647], [2.642, 1.062, 24.227], [6.423, 1.065, 22.828], [7.773, 2.842, 21.088], [7.889, 4.564, 24.221], [3.591, 4.67, 20.498], [1.494, 9.811, 24.652], [0.056, 2.814, 23.123], [9.146, 1.071, 22.636], [0.964, 2.803, 19.243], [3.496, 0.965, 20.47], [10.218, 9.869, 20.837], [6.947, 4.216, 19.227], [10.054, 7.948, 18.979], [2.642, 8.061, 24.229], [2.428, 9.794, 20.786], [0.943, 6.375, 19.376], [5.304, 6.315, 23.119], [6.419, 4.565, 22.83], [7.89, 8.063, 24.221], [0.481, 9.89, 17.09], [2.865, 4.55, 17.158], [3.895, 1.065, 22.642], [6.451, 6.304, 17.1], [6.743, 6.315, 24.645], [3.936, 9.817, 24.599], [8.738, 8.104, 20.473], [3.894, 8.068, 22.642], [3.526, 8.078, 20.546], [7.892, 1.065, 24.219], [1.171, 1.063, 22.838], [0.058, 9.812, 23.123], [10.18, 6.32, 21.025], [8.8, 4.641, 20.546], [10.28, 2.832, 20.984], [5.305, 2.814, 23.12], [1.286, 6.282, 17.256], [9.995, 4.692, 18.98], [9.897, 1.344, 18.866], [1.169, 4.565, 22.842], [1.496, 6.312, 24.66], [3.938, 6.315, 24.596], [3.003, 5.896, 15.53], [6.743, 9.815, 24.647], [7.353, 8.266, 18.864], [2.425, 6.348, 20.84], [9.14, 4.57, 22.637], [3.892, 4.568, 22.639], [9.184, 6.314, 24.601], [7.03, 1.386, 19.277], [1.171, 8.059, 22.84], [6.13, 9.845, 19.419], [5.304, 9.815, 23.124], [6.069, 6.443, 19.042], [7.707, 9.892, 20.757], [6.42, 8.065, 22.83], [0.629, 7.301, 11.596], [5.119, 7.468, 14.78], [3.302, 0.942, 16.632], [3.127, 0.848, 12.629], [4.6, 0.558, 18.853], [2.084, 8.096, 19.033], [9.485, 1.974, 16.25], [4.362, 5.153, 18.637], [1.415, 3.1, 17.237], [7.683, 6.338, 20.435], [4.08, 3.32, 16.362], [7.508, 10.267, 11.72], [6.842, 2.098, 15.462], [4.868, 8.145, 19.028], [6.406, 4.148, 16.185], [7.57, 3.567, 11.892], [0.571, 9.486, 15.01], [9.047, 6.54, 16.758]]}, "structure_after_r2SCAN": {"cell_angstrom": [10.5, 10.5, 30.0], "elements": "O O O O O Si Si O O O O O O O Si O O Si O O O Si Si Si Si O O Si O O O Si O Si O O O O O O O Si O O O Si O Si O O Si Si O O Si O Si O O Si Si O O O Si O Si O O Si O Si O O O O Hf Hf O Hf Hf O O O O O O O O Hf O O Hf Hf O Hf O Hf Hf O O O Hf O Hf Hf O Hf O Hf O O O O Hf O Hf Hf O Hf O Hf O Hf O O O O O O O O O O O O O O O Hf Hf Hf O O O Ba Ba Ba O O Ba O O O O Ba O O Po O Po Ba", "tags": "000100001100000111100001011101001111100100100110101111101101001110011110211212212211111222212122211111211222112122121222111211122212112221212112111111111111111111", "positions_angstrom": [[8.595, 2.858, 5.34], [7.49, 2.323, 7.65], [4.572, 2.184, 7.935], [4.884, 6.458, 11.73], [8.938, 7.068, 8.592], [7.246, 3.088, 6.241], [4.482, 1.883, 6.345], [7.182, 4.684, 6.524], [5.6, 5.968, 14.417], [4.459, 0.24, 9.831], [0.291, 10.341, 8.005], [3.583, 8.041, 5.888], [9.866, 8.601, 6.298], [5.073, 6.066, 6.452], [10.054, 2.414, 5.942], [10.181, 4.76, 11.801], [0.621, 9.932, 12.569], [4.396, 1.888, 9.547], [5.819, 2.436, 10.255], [5.875, 2.416, 5.661], [7.478, 7.368, 6.49], [3.532, 6.531, 6.492], [8.811, 2.454, 8.572], [5.387, 7.906, 11.216], [6.568, 6.095, 7.027], [8.915, 3.667, 9.628], [3.109, 2.336, 10.328], [6.039, 3.033, 11.759], [2.935, 6.519, 8.013], [3.601, 5.01, 9.901], [10.207, 0.818, 5.604], [3.209, 9.513, 6.476], [4.765, 3.983, 12.103], [0.752, 8.984, 11.309], [1.115, 1.577, 14.379], [4.661, 0.725, 14.78], [8.94, 1.116, 9.518], [2.65, 5.409, 5.678], [6.499, 6.269, 8.648], [-0.194, 7.975, 14.764], [4.184, 0.282, 6.1], [2.167, 3.931, 6.22], [1.036, 5.643, 9.786], [8.343, 9.506, 8.117], [10.048, 2.59, 7.552], [7.658, 6.833, 9.623], [7.99, 5.153, 15.97], [9.527, 10.202, 9.014], [8.135, 5.86, 10.778], [0.786, 3.398, 5.516], [3.888, 5.205, 11.479], [6.011, 3.896, 19.809], [9.952, 9.335, 10.312], [4.369, 8.174, 9.996], [0.922, 5.792, 11.407], [2.064, 4.099, 7.854], [3.502, 9.453, 9.614], [2.146, 9.432, 10.541], [1.741, 9.798, 5.88], [8.746, 4.414, 11.056], [8.673, 8.107, 7.322], [3.147, 9.31, 8.078], [2.355, 5.375, 12.1], [7.383, 0.411, 14.458], [6.094, 1.415, 14.486], [3.262, 2.797, 5.815], [2.335, 5.307, 8.925], [1.86, 9.34, 15.363], [5.947, 1.788, 12.789], [1.179, 7.815, 15.581], [6.92, 7.997, 10.509], [0.245, 10.005, 6.414], [3.341, 3.916, 24.402], [4.564, 3.912, 20.573], [2.014, 3.875, 20.465], [0.899, 3.915, 24.463], [8.289, 2.179, 20.359], [2.048, 5.665, 24.037], [8.549, 9.164, 22.448], [0.351, 10.83, 18.958], [-0.54, 7.414, 22.938], [8.589, 10.92, 24.399], [4.413, 7.364, 20.769], [1.433, 5.679, 18.974], [5.415, 8.992, 12.374], [4.429, 10.887, 20.846], [1.446, 2.082, 18.808], [8.589, 3.919, 24.401], [6.147, 3.917, 24.456], [2.047, 2.164, 24.036], [5.828, 2.167, 22.638], [7.196, 3.923, 20.939], [7.294, 5.666, 24.03], [2.995, 5.756, 20.327], [0.899, 10.913, 24.462], [-0.538, 3.916, 22.933], [8.551, 2.173, 22.445], [0.414, 3.855, 19.07], [2.953, 2.052, 20.271], [9.644, 10.961, 20.666], [6.382, 5.297, 19.078], [9.502, 9.066, 18.774], [2.048, 9.163, 24.039], [1.853, 10.888, 20.58], [0.381, 7.463, 19.188], [4.71, 7.417, 22.928], [5.824, 5.667, 22.639], [7.295, 9.166, 24.031], [0.106, 11.004, 16.87], [2.328, 5.558, 17.006], [3.301, 2.167, 22.451], [5.912, 7.133, 16.959], [6.148, 7.417, 24.454], [3.341, 10.919, 24.408], [8.178, 9.186, 20.269], [3.3, 9.171, 22.452], [2.959, 9.161, 20.349], [7.298, 2.167, 24.028], [0.576, 2.166, 22.647], [-0.536, 10.914, 22.932], [9.601, 7.428, 20.826], [8.23, 5.726, 20.359], [9.693, 3.936, 20.768], [4.71, 3.916, 22.93], [0.764, 7.319, 17.086], [9.406, 5.824, 18.78], [9.377, 2.355, 18.689], [0.574, 5.667, 22.651], [0.901, 7.414, 24.469], [3.344, 7.417, 24.405], [2.384, 6.768, 15.301], [6.149, 10.917, 24.456], [6.784, 9.302, 18.653], [1.844, 7.437, 20.657], [8.546, 5.673, 22.446], [3.297, 5.671, 22.449], [8.589, 7.416, 24.41], [6.48, 2.484, 19.101], [0.576, 9.161, 22.65], [5.568, 10.91, 19.207], [4.71, 10.918, 22.933], [5.51, 7.491, 18.889], [7.131, 10.966, 20.539], [5.826, 9.168, 22.64], [0.659, 7.384, 11.638], [4.631, 8.3, 14.868], [2.822, 1.953, 16.424], [2.947, 1.1, 12.553], [4.064, 1.643, 18.648], [1.529, 9.179, 18.846], [9.09, 2.964, 16.023], [3.774, 6.24, 18.486], [0.868, 4.136, 17.046], [7.109, 7.425, 20.27], [3.611, 4.32, 16.342], [7.642, 10.279, 12.057], [6.432, 2.771, 15.287], [4.305, 9.21, 18.828], [5.946, 4.993, 16.058], [7.597, 3.593, 11.884], [0.133, 10.416, 14.876], [8.486, 7.501, 16.604]]}, "run_times": ["melt and quench of 2 cells with the learned potential PET-MAD, 64 runs (162 atoms): 1,970 to 12,846 s each on 4 vCPUs (AMD EPYC, Intel Xeon).", "r²SCAN relaxation, 128 runs (162 atoms): 371 to 2,532 s each on 16 vCPUs (AMD EPYC, Intel Xeon).", "HSE06 single point, 4 runs (162 atoms): 584 to 1,464 s each on 16 vCPUs (AMD EPYC, Intel Xeon)."]}